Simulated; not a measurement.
{"formula": "Sr2GaSnP", "space_group": "P2_1/m", "property": "optical response and colour of a metal", "method": {"name": "r²SCAN+rVV10", "program": "dft", "known_error": "In our tests on 21 metals, its reflectance near 633 nm missed the measured one by 4 percentage points in the median, but by 19 to 28 in copper, TiN and AuAl₂, and in an earlier test by 38 in VN."}, "notes": ["The spectrum is that of independent particles, without local fields or spin–orbit coupling. The free electrons' damping isn't calculated, but taken as 0.1 eV. The transitions between bands are smeared by 0.1 eV, and their lifetimes, which would smooth peaks and dips, are left out.", "A reflectance is a flat surface's at normal incidence, and the colour is that of its mirror reflection in daylight. They and ε are means over polarisations. The film is free-standing and has that mean ε, and the sunlight is AM1.5G. The sphere is far smaller than the wavelength, and a value for a range is a mean over photon energy."], "caution": "Some of these results are doubtful; see the notes after them.", "structure": {"cell": {"a": 7.545, "b": 4.436, "c": 9.448, "beta": 107.2}, "sites": [["Sr", "2e", 0.1908, 0.25, 0.3956], ["Sr", "2e", 0.2323, 0.25, 0.9743], ["Ga", "2e", 0.5151, 0.25, 0.7381], ["Sn", "2e", 0.6882, 0.25, 0.3001], ["P", "2e", 0.8304, 0.25, 0.8244]], "relaxed_in": "r²SCAN+rVV10", "starting_structure": "a calculated one from the Open Quantum Materials Database"}, "values": {"unscreened_plasma_energy_of_free_electrons_eV": null, "polarisation_of_plasmon_and_onset": "none, as they are those of the mean ε", "lowest_plasmon_eV": null, "interband_onset_eV": 0.69, "reflectance_percent": {"450 nm": 38, "550 nm": 38, "633 nm": 39, "650 nm": 39}, "permittivity_at_633_nm": {"ε1": 7.3, "ε2": 10}, "interband_ε2": {"0.5 eV": 0.01, "0.75 eV": 2.9, "1 eV": 12, "1.25 eV": 13, "1.5 eV": 13, "2 eV": 9.9, "3 eV": 9.4, "5 eV": 7.3}, "colour_CIELAB": {"L*": 68, "a*": 1, "b*": 0, "C*": 1}, "sunlight_absorbed_by_an_opaque_piece_percent": 61, "daylight_through_a_10_nm_film_percent": 39, "width_of_hyperbolic_range_eV": 0.0, "absorption_of_a_small_sphere_in_water_um2_per_um3": {"400 to 700 nm": 14, "700 to 1350 nm": 3.8}, "mean_interband_ε2_from_800_to_2500_nm": 8.7}, "ground_state": {"method": "r²SCAN+rVV10", "program": "dft", "energy_above_hull_meV_per_atom": 22, "magnetic_order": "none"}, "notes_on_the_results": {"notes": ["In this method it is a semimetal, whose few free carriers depend on how the Fermi level is smeared. Their plasma energy comes out about 0.5 eV (0.8 along b, 0.4 at 53° from c and 0.3 at 36° from a), which is too rough to count as a value, and the plasmon gets none either.", "Up to 8 eV, the mean ε₂ of the transitions between bands has local peaks of 13 at 1.4 eV and 12 at 2.5 eV. It first reaches 1 at 0.69 eV.", "At 633 nm, by axis, ε is 0.05 + 15i along b, 10 + 5.4i at 6° from c and 12 + 9.2i nearly perpendicular to the bc plane. Depending on the polarisation, the reflectance runs from 31 to 49%, a contrast of 19 points by the unrounded values.", "The absorption of a small sphere of it in water has no strong, clear peak between 0.5 and 5 eV, but rises to 60 μm² per μm³ by 5 eV. The sphere's plasmon needs ε₁ near −3.5 and a small ε₂.", "From 3.97 eV to 6.01 eV, ε₁ is negative for one polarisation and positive for another, and that is the widest of several such stretches. But to count as hyperbolic it has to be larger in size than ε₂ in both, and no such range is 0.05 eV wide. Within that stretch it comes nearest at 4.89 eV, where ε is −4.9 + 10i perpendicular to the bc plane and 3.4 + 7.1i along c.", "The remaining notes are on the crystal's structure and ground state.", "The ground state's bands, in r²SCAN+rVV10, touch or overlap only slightly, and that functional can close a real gap."]}, "run_times": {"this_property": ["r²SCAN+rVV10 single point with independent-particle optics (10 atoms, 200 k-points, 100-point k-mesh for the optics, 154 bands, k·p interpolation between the k-points): 50 s on 16 vCPUs (AMD EPYC)."]}}